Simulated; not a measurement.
{"formula": "MgTi", "space_group": "P4/nmm", "property": "relaxed structure and formation energy", "method": {"name": "r²SCAN", "program": "dft", "known_error": "On alloys and other crystals with few anions or none in our tests, it missed measured formation enthalpies by 0.05 eV per atom and volumes by 1.5% on average. Its competing phases and elements may have used any of our builds. Put on one zero, their energies agreed within 0.13 meV per atom in nine of ten, but about one magnetic run in fifty ended in another state."}, "notes": ["A learned potential took the relaxation's first steps, and DFT finished it. No distortion of lower symmetry was looked for, except any that an order of spins or orbitals brings, so the crystal may be unstable against one.", "The hull is built from a list of measured and predicted phases of these elements, in the same method. Most of those were relaxed by a learned potential and then loosely by DFT, which in a few left the potential's cell as it was.", "In our tests the cohesive energies of 22 transition metals missed by 0.4 eV per atom on average, and a compound carries its elements' errors in proportion.", "The states at the Fermi level are averaged over about 0.1 eV.", "The formation energy is relative to hcp Mg and ω-Ti (lower in r²SCAN than its usual form)."], "structure": {"origin_choice": 2, "cell": {"a": 2.884, "c": 9.348}, "sites": [["Mg", "2c", 0.25, 0.25, 0.1342], ["Ti", "2c", 0.25, 0.25, 0.6037]], "relaxed_in": "r²SCAN", "before_relaxation": {"source": "a calculated one from the Alexandria database", "space_group": "P4/nmm", "origin_choice": 2, "cell": {"a": 2.895, "c": 9.338}, "sites": [["Mg", "2c", 0.25, 0.25, 0.135], ["Ti", "2c", 0.25, 0.25, 0.6034]]}}, "values": {"formation_energy_eV_per_atom": 0.028, "energy_above_hull_meV_per_atom": 28, "cohesive_energy_eV_per_atom": 3.17, "band_gap_eV": 0.0, "states_at_fermi_level_per_eV_per_atom": 0.51, "unenhanced_sommerfeld_coefficient_mJ_per_K2_per_mol_of_atoms": 1.19, "density_g_per_cm3": 3.08, "volume_Å3_per_atom": 19.44, "magnetic_order": "none", "dimensions_of_bonding": 3, "is_polar": false, "nearest_neighbours_Å": {"Ti–Ti": 2.81, "Mg–Mg": 2.88}, "neighbours": {"Mg": "8 Mg (4 at 2.88 and 4 at 3.23 Å) and 4 Ti at 3.19 Å [cuboctahedron]", "Ti": "8 Ti (4 at 2.81 and 4 at 2.88 Å) and 4 Mg at 3.19 Å [cuboctahedron]"}, "lowest_mixture_of_other_formulas": [{"formula": "Mg", "share_of_atoms": 0.5}, {"formula": "Ti", "share_of_atoms": 0.5}], "energy_above_that_mixture_meV_per_atom": 28}, "notes_on_the_results": {"notes": ["Another structure of this formula, one from Alexandria in space group Cmme, is level with the crystal, and has nearly the same volume.", "No lower state came from starting with parallel spins."]}, "run_times": {"relaxation_and_ground_state": ["The learned potential PET-MAD, first guess at the structure, which DFT may not use (4 atoms): 12 s on 4 vCPUs (AMD EPYC).", "r²SCAN single point, 4 runs (4 atoms): from 5 s (588 k-points, light settings) to 12 s (588 k-points, spin-polarised, light settings) on 4 vCPUs, summing to 39 s.", "r²SCAN relaxation (4 atoms, 486 k-points, 5 steps): 12 s on 4 vCPUs (Intel Xeon).", "r²SCAN relaxation (4 atoms, 2,560 k-points, 5 steps): 8 s on 16 vCPUs (AMD EPYC).", "r²SCAN single point with band energies (4 atoms, 588 k-points, bands at 256 k-points): 10 s on 4 vCPUs (Intel Xeon).", "Together these used 7.0 vCPU-minutes."]}}